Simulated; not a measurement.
{"formula": "Ca4Al6WO16", "space_group": "I-43m", "property": "the elastic constants, and the bulk, shear and Young's moduli", "method": {"name": "small strains, starting from the crystal as relaxed in r²SCAN+D3", "program": "our DFT code", "run_in": "r²SCAN+D3", "as_run": ["Our DFT code strained the relaxed crystal, in r²SCAN+D3."], "in_general": "The cell is strained slightly along each independent direction, its atoms are relaxed, and the elastic constants are read from the stresses, in the ground state's own method and magnetic order. The moduli are Hill's means for a dense polycrystal at 0 K. They say how a perfect crystal gives at first, and nothing of when it yields or breaks. Our DFT code, VASP or ABINIT gives the forces and stresses, and our own scripts fit the constants to them. Outside our DFT code they also relax the atoms, and they correct VASP's stress for its cutoff."}, "notes": ["Our DFT code strained the relaxed crystal, in r²SCAN+D3."], "caution": "Some of these results are doubtful; see the notes after them.", "structure": {"cell": {"a": 9.332}, "sites": [["Ca", "8c", 0.2509, 0.2509, 0.2509], ["Al", "12d", 0.25, 0.5, 0], ["W", "2a", 0, 0, 0], ["O", "8c", 0.1098, 0.1098, 0.1098], ["O", "24g", 0.154, 0.154, 0.5431]], "relaxed_in": "r²SCAN+D3", "starting_structure": "a calculated one from the Materials Project"}, "values": {"bulk_modulus_in_GPa": 90, "shear_modulus_in_GPa": 36, "Young's_modulus_in_GPa": 96}, "notes_on_the_results": {"notes": ["Elastic constants in GPa (atoms relaxed under strains of about 1%): C₁₁ = 115, C₁₂ = 77.2, C₄₄ = 56.6.", "A polycrystal, by Hill's mean: bulk modulus 89.7 GPa, shear modulus 36.4 GPa, Young's modulus 96.1 GPa, Poisson's ratio 0.32."], "on_the_method": {"caveats": ["D3's coefficients change steeply with this crystal's size, which may have given it a false cell, energy, modulus or magnetic order."]}}, "run_times": {"this_calculation": ["Our DFT code, r²SCAN+D3 relaxation in a fixed cell for the elastic constants, 3 runs (27 atoms, 4×4×4 k-mesh): from 10 s (2 steps) to 55 s (5 steps) on 16 vCPUs, summing to 82 s."]}}